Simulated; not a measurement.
{"formula": "MgTe", "space_group": "R-3m", "property": "lattice thermal conductivity", "of": {"temperature_K": 300}, "method": {"name": "the phonons' Boltzmann equation with three-phonon, four-phonon and isotope scattering, and wave-like tunnelling between branches, on forces from r²SCAN+rVV10", "program": "The DFT code, phono3py 4.13 and FourPhonon 1.3, with our own scripts for the force constants", "known_error": "In our test of r²SCAN+rVV10 near 300 K on 14 crystals of layers or chains, and none of molecules, it was typically a factor of 1.4 from the measured value, and mostly too high."}, "notes": ["The conductivity is a mean over directions, for the perfect lattice as it is at 0 K, whether or not that survives to this temperature.", "The force constants were fitted to the forces in 108 randomly displaced supercells, with Born charges found by perturbation theory with r²SCAN.", "Across weak bonds the value is the least sure: in three layered crystals, other random supercells moved it by 11 to 24%, and the ratio of the best direction to the worst by up to 37%.", "The strongest bonds set the cubic forces' share, which says little of a loosely held atom.", "The carriers' medians are weighted by the heat that each mode carries, and that of the free path needn't be the product of the other two. These medians follow whichever modes still carry the heat, so more scattering can raise them.", "The carriers' speed along a direction is only its part that way, and the figures that name no direction are of the mean.", "Branches are counted from the lowest at each wavevector.", "The phonons' mesh has 3,249 wavevectors, and a listed mode's share of the heat is that of all its equivalent wavevectors together. The modes nearest Γ also stand for the longer waves that the mesh misses, so their shares, and those of the lowest frequencies, depend on the mesh.", "Tunnelling between branches is in the conductivity, and is left out of the shares of the heat and of the medians.", "The grains' walls are taken to scatter every phonon. The values by axis within one grain include tunnelling.", "Wavevectors q are in the reciprocal axes of the conventional cell.", "The values leave out spin–orbit coupling.", "The remaining notes are on the crystal's structure and ground state.", "The gap in r²SCAN+rVV10 is typically 20 to 30% too narrow, by our tests.", "With spin–orbit coupling a gap in r²SCAN+rVV10 is usually too narrow, so it needn't be nearer the real one than the gap without."], "caution": "Some of these results are doubtful; see the notes after them.", "values": {"conductivity_W_per_m_K": 6.5, "conductivity_by_axis_W_per_m_K": {"a": 9.1, "b": 9.1, "c": 1.4}, "isotopically_pure_conductivity_W_per_m_K": 6.7, "conductivity_in_100_nm_grains_W_per_m_K": 3.6, "conductivity_by_axis_within_one_100_nm_grain_W_per_m_K": {"a": 5.0, "b": 5.0, "c": 0.81}, "frequency_below_which_heat_is_carried_in_100_nm_grains_cm-1": {"50%": 44, "90%": 84}, "percent_of_heat_by_the_lowest_three_branches_in_100_nm_grains": 81, "lattice_thermal_diffusivity_mm2_per_s": 5.5, "isochoric_heat_capacity_MJ_per_m3_K": 1.18, "heat_carriers": {"median_free_path_nm": 64, "median_speed_km_per_s": 1.7, "median_lifetime_ps": 30, "percent_of_heat_capacity_that_carries_half_the_heat": 2.5}, "heat_carriers_along_the_best_direction": {"median_speed_km_per_s": 1.5, "median_lifetime_ps": 29, "percent_of_heat_capacity_that_carries_half_the_heat": 1.5}, "heat_carriers_along_the_worst_direction": {"median_speed_km_per_s": 0.82, "median_lifetime_ps": 49, "percent_of_heat_capacity_that_carries_half_the_heat": 0.61}, "frequency_below_which_heat_is_carried_cm-1": {"50%": 34, "90%": 74}, "percent_of_heat_by_frequency_cm-1": {"0 to 10": 3, "10 to 20": 19, "20 to 30": 20, "30 to 40": 16, "40 to 50": 15, "50 to 60": 10, "60 to 70": 6, "70 to 80": 4, "80 to 90": 3, "over 90": 4}, "percent_of_heat_by_branch": {"1": 25, "2": 25, "3": 39, "4": 6, "5": 4, "6": 0, "7 to 12": 2}, "modes_that_carry_the_most_heat": [{"branch": 3, "at": "q = (1/19, 0, 0)", "equivalent_wavevectors": 6, "frequency_cm-1": 17, "speed_km_per_s": 3.7, "lifetime_ps": 330, "percent_of_heat": 7.5}, {"branch": 3, "at": "q = (1/19, 1/19, 1/3)", "equivalent_wavevectors": 12, "frequency_cm-1": 29, "speed_km_per_s": 3.4, "lifetime_ps": 95, "percent_of_heat": 2.8}, {"branch": 3, "at": "q = (1/19, 0, 1/3)", "equivalent_wavevectors": 6, "frequency_cm-1": 17, "speed_km_per_s": 3.2, "lifetime_ps": 140, "percent_of_heat": 2.4}, {"branch": 3, "at": "q = (1/19, 1/19, 0)", "equivalent_wavevectors": 6, "frequency_cm-1": 28, "speed_km_per_s": 3.5, "lifetime_ps": 130, "percent_of_heat": 2.2}, {"branch": 2, "at": "q = (1/19, 0, 0)", "equivalent_wavevectors": 6, "frequency_cm-1": 8, "speed_km_per_s": 1.8, "lifetime_ps": 310, "percent_of_heat": 1.7}, {"branch": 3, "at": "q = (0, 1/19, 1/3)", "equivalent_wavevectors": 6, "frequency_cm-1": 19, "speed_km_per_s": 3.4, "lifetime_ps": 87, "percent_of_heat": 1.7}, {"branch": 3, "at": "q = (2/19, 0, 0)", "equivalent_wavevectors": 6, "frequency_cm-1": 32, "speed_km_per_s": 3.5, "lifetime_ps": 88, "percent_of_heat": 1.4}, {"branch": 3, "at": "q = (2/19, 0, 1/3)", "equivalent_wavevectors": 6, "frequency_cm-1": 32, "speed_km_per_s": 3.4, "lifetime_ps": 93, "percent_of_heat": 1.3}], "heat_capacity_weighted_anharmonic_linewidth_percent_of_frequency": 1.5, "cubic_forces_at_classical_thermal_displacements_percent_of_harmonic": 21, "four_phonon_percent_of_heat_carrying_phonons_scattering": 14, "tunnelling_percent_of_conductivity": 1}, "structure": {"cell": {"a": 4.633, "c": 21.359}, "sites": [["Mg", "6c", 0, 0, 0.1173], ["Te", "6c", 0, 0, 0.2526]], "relaxed_in": "r²SCAN+rVV10", "starting_structure": "a calculated one from the Alexandria database"}, "ground_state": {"method": "r²SCAN+rVV10", "program": "dft", "energy_above_hull_meV_per_atom": 71, "magnetic_order": "none"}, "notes_on_the_results": {"notes": ["The conductivity would be 19% higher without four-phonon scattering, and 12% lower in the relaxation-time approximation.", "Our own correction for the longest sound waves, which phono3py's mesh samples poorly, gives 7% of the conductivity.", "By the fitted force constants, the lowest optical mode at Γ is 63 cm⁻¹, moving the atoms mostly perpendicular to c, with 89% of its kinetic energy on Te and 11% on Mg; and the lowest mode of the waves that double the cell, at q = (0, 0, 3/2), is 18 cm⁻¹, moving the atoms mostly perpendicular to c, with 84% of its kinetic energy on Te and 16% on Mg. Under 40 cm⁻¹ the fit can be off by tens of cm⁻¹, and can hide a weak instability. A mode can be low because its atoms are heavy, so these shares needn't show which atom is held most loosely.", "A separate calculation of its harmonic spectrum, by frozen waves, found no imaginary mode at its own wavevectors.", "The remaining notes are on the crystal's structure and ground state.", "The crystal's relaxation began in space group P-3m1 with 12 atoms in the primitive cell, and ended within 0.03 Å of the higher symmetry of space group R-3m.", "The crystal lies 71 meV per atom above another structure of this formula, a measured one (COD 1538744) in space group P6_3mc."]}, "run_times": {"this_property": ["Drawing of randomly displaced supercells: 1 s on 4 vCPUs (AMD EPYC).", "r²SCAN+rVV10 single point, 62 runs: from 6 s (28 atoms, 8 k-points) to 33 s (32 atoms, 18 k-points) on 16 vCPUs, summing to 14 min.", "r²SCAN+rVV10 single point, 50 runs: from 9 s (16 atoms, 2×2×2 k-mesh) to 34 s (28 atoms, 6 k-points) on 4 vCPUs (Intel Xeon), summing to 19 min.", "r²SCAN DFPT permittivity and Born charges with their ground state (4 atoms, 108 k-points, further k-points of its own for the field's response): 33 s on 4 vCPUs (Intel Xeon).", "phono3py and FourPhonon, phonon Boltzmann transport with three-phonon scattering and randomly sampled four-phonon processes, after a fit of force constants to given forces (4 atoms, 3,249 three-phonon q-points): 2.5 min on 16 vCPUs (Intel Xeon).", "Together these used 5.6 vCPU-hours."]}}